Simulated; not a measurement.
{"formula": "Li2Tm3Ge3", "space_group": "Cmcm", "property": "surface energy and work function", "of": {"face": "(1 3 0)", "termination": "2 Li, with Tm2Ge2 at 0.36 Å beneath it as cut"}, "method": {"name": "r²SCAN on a slab", "program": "our DFT code", "known_error": "In our r²SCAN tests on four faces of Fe and Ni, work functions were 0.25 to 1.0 eV too low, and Fe's mean surface energy matched measurement; other magnets' are untested."}, "notes": ["The slab was started in the crystal's magnetic order, and no other was tried at the face.", "The surface stress is rough: in our test on one face of a metal, it went from 0.8 to 1.9 N/m with the mesh and the thickness.", "The cut breaks 13.8 Li–Tm (3.14 to 3.29 Å), 13.8 Tm–Ge (2.98 to 3.41 Å), 3.4 Li–Ge (2.52 Å), 3.4 Tm–Tm (3.63 Å), 1.7 Ge–Ge (2.53 Å) and 1.7 Li–Li (3.09 Å) bonds per nm², for the two new faces together.", "The slab is bare and stoichiometric. A learned potential (PET-OMat) chose its cut and starting positions, from which r²SCAN relaxed it. A reconstruction may have been missed, and no other thickness was tried.", "The remaining notes are on the crystal's structure and ground state.", "Tm is calculated as trivalent, with its 4f electrons held in the core, so their moment and levels are left out. Its PAW file is pslibrary's, regenerated with an added f projector that was set by agreement with VASP.", "r²SCAN can give a metal moments that are too large, or that the real one lacks, and can choose the wrong order."], "caution": "The crystal's structure or ground state is in some doubt; see the notes after the results.", "values": {"surface_energy_J_per_m2": 1.01, "work_function_eV": 3.63, "tensile_surface_stress_averaged_over_directions_N_per_m": 0.4, "outer_atoms_move_out_from_slab_middle_A": {"Li": 0.17}}, "structure": {"cell": {"a": 4.146, "b": 11.105, "c": 13.917}, "sites": [["Li", "8f", 0, 0.2205, 0.0788], ["Tm", "4c", 0, 0.6387, 0.25], ["Tm", "8f", 0, 0.0721, 0.617], ["Ge", "4c", 0, 0.3315, 0.25], ["Ge", "8f", 0, 0.4011, 0.5452]], "relaxed_in": "r²SCAN", "starting_structure": "a calculated one from the Materials Project", "slab": {"atoms": 64, "thickness_A": 11.0, "surface_cell": {"a": 8.34, "b": 13.92, "gamma": 90.0}}}, "ground_state": {"method": "r²SCAN", "program": "our DFT code", "energy_above_hull_meV_per_atom": 86, "magnetic_order_without_4f_moments": "ferromagnetic", "kind_of_order_is_decided_in_this_method": false}, "notes_on_the_results": {"notes": ["The remaining notes are on the crystal's structure and ground state.", "The magnetic order is undecided, since a rougher run with opposed spins, which are slight within the atomic spheres, ended near or below parallel spins and wasn't followed up."]}, "run_times": {"this_property": ["The learned potential PET-OMat, first guess at the structure, which DFT may not use (16 atoms): 10 s on 4 vCPUs (AMD EPYC).", "The learned potential PET-OMat, screening and relaxations of candidate slabs, 3 runs (at most 96 atoms): from 33 s (1 face) to 5.0 min (13 faces) on 16 vCPUs, summing to 7.1 min.", "Our DFT code, r²SCAN relaxation in a fixed cell, 5 runs (spin-polarised, cell with vacuum): from 33 s (16 atoms, 81 k-points, 5 steps) to 5.8 min (80 atoms, 12 k-points, 6 steps) on 16 vCPUs, summing to 12 min.", "Our DFT code, r²SCAN single point, 7 runs (spin-polarised): from 89 s (16 atoms, 196 k-points, cell with vacuum) to 21 min (80 atoms, 20 k-points, cell with vacuum) on 16 vCPUs, summing to 42 min.", "Together these used 16 vCPU-hours.", "These runs were for 4 cuts of its faces together."]}}